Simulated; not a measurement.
{"formula": "C13H12Br2N4OPb", "space_group": "P-1", "property": "band gap", "method": {"name": "HSE06, without phonons or spin–orbit coupling, but for the values that name the coupling", "program": "dft", "known_error": "In our tests on 150 semiconductors to which it gave 1 to 4 eV, HSE06 missed the measured gap by 0.3 eV on average, and was up to about 1 eV too narrow in ionic ones."}, "notes": ["HSE06's band edges were sought on its k-mesh, at points where the ground state's bands lie at or near their edges, and where its own levels pointed to a narrower gap. So a place that symmetry doesn't fix is usually taken from those bands, and is only rough.", "The change that spin–orbit coupling makes to the gap is from HSE06 made self-consistent with it.", "In our tests on five halides of Tl or Pb, HSE06's gap with the coupling was 0.4 to 1.0 eV narrower than the measured one.", "Coordinates of k are in the reciprocal axes of the conventional cell."], "values": {"band_gap_eV": 3.06, "gap_type": "indirect, but nearly direct", "valence_top_at": "zone-boundary point k = (0.5, −0.5, 0)", "conduction_bottom_at": "near k = (−0.37, 0.19, 0.04)", "least_direct_gap_eV": 3.07, "least_direct_gap_at": "zone-boundary point k = (0.5, 0, 0)", "band_gap_with_spin_orbit_eV": 3.02, "least_direct_gap_with_spin_orbit_eV": 3.03}, "structure": {"cell": {"a": 8.211, "b": 8.58, "c": 10.857, "alpha": 101.19, "beta": 92, "gamma": 95.13}, "sites": [["Pb", "2i", 0.1199, 0.1652, 0.1659], ["C", "2i", 0.0111, 0.7827, 0.4332], ["C", "2i", 0.0656, 0.8576, 0.3368], ["C", "2i", 0.122, 0.6959, 0.4984], ["C", "2i", 0.1241, 0.5343, 0.7696], ["C", "2i", 0.1509, 0.2031, 0.5341], ["C", "2i", 0.1762, 0.3791, 0.9306], ["C", "2i", 0.1838, 0.0482, 0.6922], ["C", "2i", 0.2401, 0.4517, 0.8361], ["C", "2i", 0.2492, 0.1183, 0.5975], ["C", "2i", 0.2724, 0.643, 0.4354], ["C", "2i", 0.4024, 0.4324, 0.8071], ["C", "2i", 0.4172, 0.2726, 0.9639], ["C", "2i", 0.4917, 0.3415, 0.8719], ["O", "2i", 0.0204, 0.4631, 0.2025], ["N", "2i", 0.0287, 0.0596, 0.7235], ["N", "2i", 0.0779, 0.6711, 0.6067], ["N", "2i", 0.182, 0.5967, 0.672], ["N", "2i", 0.2625, 0.2927, 0.9932], ["H", "2i", 0.05, 0.3889, 0.9543], ["H", "2i", 0.1909, 0.8544, 0.308], ["H", "2i", 0.1997, 0.2589, 0.4601], ["H", "2i", 0.2433, 0.6034, 0.3349], ["H", "2i", 0.257, 0.9813, 0.7446], ["H", "2i", 0.3054, 0.6214, 0.6657], ["H", "2i", 0.3181, 0.5442, 0.4715], ["H", "2i", 0.371, 0.7405, 0.4505], ["H", "2i", 0.3749, 0.1053, 0.5734], ["H", "2i", 0.382, 0.6767, 0.1469], ["H", "2i", 0.4601, 0.4872, 0.7355], ["H", "2i", 0.4828, 0.1998, 0.0161], ["Br", "2i", 0.195, 0.8747, 0.9956], ["Br", "2i", 0.4505, 0.1865, 0.2972]], "relaxed_in": "r²SCAN+rVV10", "starting_structure": "a measured one from the Crystallography Open Database"}, "ground_state": {"method": "r²SCAN+rVV10", "program": "dft", "energy_above_hull_meV_per_atom": 219, "band_gap_eV": 2.29, "band_gap_with_spin_orbit_eV": 2.26, "magnetic_order": "none"}, "notes_on_the_results": {"notes": ["At their nearest, the two edges' k-points lie 0.24 Å⁻¹ apart."]}, "run_times": {"this_property": ["HSE06 single point with band energies (66 atoms, 12 k-points, bands at 7 k-points): 41 s on 32 vCPUs (AMD EPYC).", "HSE06 single point with band energies (66 atoms, 6 k-points, bands at 3 k-points): 25 s on 16 vCPUs (AMD EPYC).", "HSE06+SOC single point with band energies (66 atoms, 6 k-points, bands at 3 k-points): 2.6 min on 32 vCPUs (AMD EPYC).", "Together these used 1.9 vCPU-hours."]}}